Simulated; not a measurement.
{"formula": "Al2MoO6", "space_group": "P4_2/mnm", "property": "point defect", "of": {"defect": "Al on Mo's site"}, "method": {"name": "DD-RSH-CAM supercell at one k-point, with the atoms held where r²SCAN left them after a search in PBEsol, and corrected for its size", "program": "VASP 6.6.1, with our DFT code for the band gap and the permittivities, and pydefect 0.10.1 for the correction"}, "notes": ["Charges from −1 to −3 were calculated, in a supercell of 90 atoms whose images lie 9.7 Å apart. There, at one mean-value k-point, away from Γ, VASP relaxed nine defect structures with PBEsol, and then, with r²SCAN, the best at each charge that the defect held. A relaxation stops, often at its first step in the second functional, once it is predicted to gain under 4 meV more in the first or 8 meV in the second, and that gain is counted. One that runs out of steps may have up to 50 meV left. The size correction (after Kumagai and Oba) uses a static permittivity of 25.", "VASP then ran DD-RSH-CAM on four of the defect's structures and on the perfect cell, with the atoms held. Those are the states that were stable in r²SCAN or might become so, and the hybrid hasn't tested any other charge. The valence-band top is the perfect cell's highest level, moved by r²SCAN's step from its k-point to the true top, and the gap of 3.0 eV is DD-RSH-CAM's by our DFT code. DD-RSH-CAM's share of exact exchange falls from 100% at short range to 19% at long range, which is the inverse of the crystal's electronic permittivity, and is half way between at 0.3 Å. Where a band edge is made of d levels whose shell isn't full, DD-RSH-CAM's gap can be far too wide: by 1 to 3 eV in the monoxides from MnO to NiO (Liu et al., 2020, J. Phys.: Condens. Matter 32, 015502). In our tests it is 0.7 eV too wide in TiO₂, whose shell is empty, and in LiCoO₂, whose cobalt has no moment, it is 6.5 eV where HSE06 gives 4.2.", "Only the nearest neighbours are listed, so longer bonds may be left out.", "The remaining notes are on the crystal's structure and ground state.", "The gap in r²SCAN is typically 20 to 30% too narrow, by our tests."], "caution": "Some of these results are doubtful; see the notes after them.", "values": {"host_band_gap_eV": 3.05, "stable_charges": null, "transition_levels": [{"charges": "0/-1", "above_valence_band_eV": null, "below_conduction_band_eV": null}, {"charges": "-1/-2", "above_valence_band_eV": null, "below_conduction_band_eV": null}, {"charges": "-2/-3", "above_valence_band_eV": 2.01, "below_conduction_band_eV": 1.03}]}, "structure": {"cell": {"a": 4.487, "c": 8.572}, "sites": [["Al", "4e", 0, 0, 0.336], ["Mo", "2a", 0, 0, 0], ["O", "4f", 0.305, 0.305, 0], ["O", "8j", 0.3019, 0.3019, 0.3338]], "relaxed_in": "r²SCAN", "starting_structure": "a calculated one from the Alexandria database"}, "ground_state": {"method": "r²SCAN", "program": "our DFT code", "energy_above_hull_meV_per_atom": 60, "magnetic_order": "none"}, "notes_on_the_results": {"notes": ["As the Fermi level rises through the gap, the defect's charge seems to go from 0 to −1, then −2, then −3. (0/−1) isn't settled: at a charge of 0, a further hole may well be held like the one before it, but this method can't show by how much. (−1/−2) isn't settled: at a charge of −1, a further hole may well be held like the one before it, but this method can't show by how much. (−2/−3) lies 2.01 eV above the valence-band top and 1.03 eV below the conduction-band bottom. It isn't known whether the defect can turn positive.", "Counting from the valence-band top, the study from r²SCAN's energies, in HSE06's gap of 2.2 eV, has (0/−1) not settled; (−1/−2) at 0.98 eV; (−2/−3) at 1.56 eV. That puts (−1/−2) 1.23 eV and (−2/−3) 0.65 eV below HSE06's conduction-band bottom. Not all of that study's levels are settled.", "At a charge of −3, it has 6 O at 1.92 Å, where Mo had 6 O at 1.90 to 1.94 Å. At a charge of −2, with one unpaired electron and 71% of the atoms' spin on one O, it has 6 O at 1.87 to 1.98 Å, where Mo had 6 O at 1.90 to 1.94 Å.", "At a charge of −2, DD-RSH-CAM leaves a force of 1.7 eV/Å, net of any in the perfect cell, on an atom, so that state might gain up to some tenths of an eV by relaxing.", "These further numbers aren't settled. By DD-RSH-CAM's own states, at −1, −2 and −3, (−1/−2) lies 0.17 eV inside the valence band."], "on_the_method": {"known_error": "This sort of defect wasn't checked systematically, but donors' levels deeper than 0.1 eV were 0.4 eV from measured ones on average, and anion vacancies' 0.2 eV."}}, "run_times": {"this_property": ["Our DFT code, r²SCAN DFPT permittivity and Born charges with their ground state (18 atoms, 128 k-points, further k-points of its own for the field's response): 22 s on 16 vCPUs (AMD EPYC).", "Our DFT code, RPA@r²SCAN dielectric matrix at one q-point with its ground state (18 atoms, 4 k-points, 720 empty bands, 150 eV screening cutoff): 11 s on 16 vCPUs (AMD EPYC).", "Our DFT code, DD-RSH-CAM single point (18 atoms, 108 k-points): 41 s on 16 vCPUs (AMD EPYC).", "Our DFT code, r²SCAN single point (18 atoms, 75 k-points): 9 s on 4 vCPUs (AMD EPYC).", "Our DFT code, HSE06 single point (18 atoms, 108 k-points): 31 s on 16 vCPUs (AMD EPYC).", "Our DFT code, r²SCAN single point with band energies (18 atoms, 128 k-points, bands at 4 k-points): 13 s on 4 vCPUs (Intel Xeon Platinum 8375C).", "Our DFT code, r²SCAN DFPT Γ-point phonons, permittivity and Born charges with their ground state (18 atoms, 128 k-points, further k-points of its own for the field's response): 5 s on one H100 GPU.", "pydefect, finite-size charge corrections, 25 runs: 2 to 4 s each on 4 vCPUs, summing to 66 s.", "Its runs, timed or not, include those on the perfect crystal, and the semilocal search for the defect's structures."]}}